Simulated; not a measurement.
{"formula": "Sr2ScGaSe5", "space_group": "Cmc2_1", "property": "phonon spectrum", "method": {"name": "harmonic phonons by finite displacements in r²SCAN+rVV10", "program": "The DFT code for the forces and phonopy 4.13 for the dynamical matrices, with our own scripts for the force constants, their interpolation and the sums", "known_error": "In our tests of r²SCAN on insulators without moments, the highest optical frequency at Γ, without any longitudinal shift, was typically 1.3% from the measured one (91 crystals) and the entropy at 298 K 1.2% (62), with nine in ten within about 6 and 4%, but one soft polar mode was 30% too low. Those tests had phonopy's usual interpolation, and not this one, which hasn't been tested against measurement. It's least sure for the softest sound waves, which it can make too stiff or too soft, and so for the displacements, above all in layers, chains or molecules."}, "notes": ["The force constants are from frozen waves at 6 distinct wavevectors, on a superlattice that is at least 8 Å across.", "The LO–TO splitting is from Born charges and ε∞ found by perturbation theory with r²SCAN.", "The optical frequencies at Γ are without the shift of the longitudinal modes.", "On a superlattice under 10 Å across the displacements may be off by 5% or more, since it has few of the long waves on which they rest.", "The sums over the modes are given whether or not the crystal survives to each temperature, and leave out anharmonicity and thermal expansion.", "An instability between the calculated wavevectors could be missed, as could a weak one to a uniform strain.", "The Debye temperature is that of a Debye spectrum with the same mean frequency, and can lie far from the usual one, which rests on the sound waves.", "Wavevectors q are in the reciprocal axes of the conventional cell. After ≡ comes the shortest equivalent one.", "The remaining notes are on the crystal's structure and ground state.", "The gap in r²SCAN+rVV10 is typically 20 to 30% too narrow, by our tests."], "values": {"has_imaginary_modes": false, "highest_frequency_cm-1": 303, "optical_frequencies_at_gamma_cm-1": [42, 51, 57, 58, 67, 68, 71, 72, 75, 80, 81, 83, 87, 89, 94, 95, 101, 107, 113, 113, 115, 124, 124, 126, 129, 131, 133, 138, 139, 143, 145, 153, 157, 161, 166, 175, 178, 179, 183, 191, 194, 206, 214, 214, 216, 239, 240, 255, 276, 289, 300], "highest_longitudinal_frequency_at_gamma_cm-1": 301, "frequencies_at_zone_boundary_cm-1": {"q = (0, 0, 1/2)": [27, 27, 36, 36, 47, 47, 63, 63, 69, 69, 69, 69, 83, 83, 85, 85, 91, 91, 101, 101, 108, 108, 118, 118, 125, 125, 127, 127, 130, 130, 139, 139, 145, 145, 159, 159, 169, 169, 178, 178, 181, 181, 192, 192, 211, 211, 214, 214, 240, 240, 272, 272, 300, 300], "q = (1, 0, 0) ≡ (0, 1, 0)": [28, 41, 42, 44, 45, 49, 61, 62, 65, 67, 69, 75, 80, 81, 82, 89, 92, 97, 98, 100, 105, 110, 116, 119, 119, 120, 122, 126, 129, 134, 139, 140, 147, 148, 156, 161, 163, 167, 175, 178, 179, 181, 191, 195, 208, 214, 214, 219, 251, 260, 267, 280, 290, 303], "q = (1, 0, 1/2) ≡ (0, 1, 1/2)": [35, 35, 46, 46, 50, 50, 55, 55, 68, 68, 74, 74, 82, 82, 88, 88, 92, 92, 94, 94, 107, 107, 120, 120, 121, 121, 124, 124, 130, 130, 135, 135, 145, 145, 159, 159, 169, 169, 178, 178, 179, 179, 193, 193, 210, 210, 214, 214, 256, 256, 272, 272, 299, 299], "q = (1/2, 1/2, 0)": [60, 64, 68, 72, 75, 81, 82, 87, 87, 91, 91, 95, 95, 96, 100, 101, 109, 112, 113, 116, 119, 119, 121, 127, 127, 130, 131, 132, 140, 142, 152, 154, 156, 158, 160, 160, 161, 163, 171, 172, 190, 191, 195, 198, 199, 200, 213, 215, 245, 249, 254, 256, 273, 276], "q = (1/2, 1/2, 1/2)": [62, 62, 70, 70, 79, 79, 86, 86, 88, 88, 93, 93, 96, 96, 100, 100, 109, 109, 113, 113, 118, 118, 122, 122, 131, 131, 135, 135, 139, 139, 154, 154, 156, 156, 160, 160, 162, 162, 171, 171, 190, 190, 197, 197, 200, 200, 214, 214, 248, 248, 254, 254, 275, 275]}, "dispersion_cm-1": {"(ζ, 0, 0)": {"ζ = 0": [0, 0, 0, 42, 51, 57, 58, 67, 68, 72, 72, 75, 80, 81, 83, 87, 89, 94, 95, 101, 107, 113, 113, 116, 124, 124, 128, 129, 131, 133, 138, 139, 143, 149, 153, 157, 161, 166, 175, 179, 183, 191, 194, 206, 206, 213, 216, 239, 240, 255, 262, 276, 289, 300], "ζ = 1/2*": [61, 64, 69, 71, 75, 80, 85, 87, 90, 91, 92, 94, 94, 96, 99, 100, 110, 111, 113, 115, 118, 118, 122, 126, 129, 130, 130, 132, 140, 142, 151, 154, 156, 158, 159, 160, 162, 162, 171, 172, 190, 191, 195, 198, 199, 201, 214, 214, 246, 248, 254, 256, 273, 276], "ζ = 1": [28, 41, 42, 44, 45, 49, 61, 62, 65, 67, 69, 75, 80, 81, 82, 89, 92, 97, 98, 100, 105, 110, 116, 119, 119, 120, 122, 126, 129, 134, 139, 140, 147, 148, 156, 161, 163, 167, 175, 178, 179, 181, 191, 195, 208, 214, 214, 219, 251, 260, 267, 280, 290, 303]}, "(0, ζ, 0)": {"ζ = 0": [0, 0, 0, 42, 51, 57, 58, 67, 71, 71, 72, 75, 80, 81, 84, 88, 89, 94, 98, 101, 108, 113, 113, 115, 124, 124, 126, 129, 131, 133, 138, 140, 143, 145, 157, 160, 161, 175, 175, 178, 179, 183, 192, 194, 213, 213, 214, 216, 240, 255, 269, 282, 289, 300], "ζ = 1/2*": [19, 23, 32, 41, 52, 56, 56, 64, 65, 68, 72, 74, 82, 83, 87, 90, 90, 93, 96, 99, 106, 112, 114, 117, 121, 123, 125, 127, 130, 134, 139, 142, 144, 147, 156, 158, 162, 172, 176, 178, 179, 182, 191, 194, 209, 213, 214, 218, 247, 257, 268, 281, 289, 302], "ζ = 1": [28, 41, 42, 44, 45, 49, 61, 62, 65, 67, 69, 75, 80, 81, 82, 89, 92, 97, 98, 100, 105, 110, 116, 119, 119, 120, 122, 126, 129, 134, 139, 140, 147, 148, 156, 161, 163, 167, 175, 178, 179, 181, 191, 195, 208, 214, 214, 219, 251, 260, 267, 280, 290, 303]}, "(0, 0, ζ)": {"ζ = 0": [0, 0, 0, 45, 51, 57, 58, 67, 68, 71, 74, 75, 80, 83, 84, 87, 89, 94, 95, 101, 107, 113, 115, 116, 124, 124, 126, 130, 131, 133, 139, 140, 143, 145, 153, 160, 166, 175, 178, 179, 179, 183, 191, 194, 206, 213, 214, 218, 239, 241, 266, 276, 300, 301], "ζ = 1/4*": [14, 18, 24, 39, 50, 55, 59, 63, 67, 70, 74, 75, 80, 81, 82, 87, 88, 97, 97, 98, 107, 113, 115, 117, 124, 125, 126, 130, 131, 131, 138, 140, 144, 145, 156, 160, 167, 173, 178, 179, 180, 183, 191, 193, 208, 214, 214, 216, 239, 240, 268, 275, 300, 301], "ζ = 1/2": [27, 27, 36, 36, 47, 47, 63, 63, 69, 69, 69, 69, 83, 83, 85, 85, 91, 91, 101, 101, 108, 108, 118, 118, 125, 125, 127, 127, 130, 130, 139, 139, 145, 145, 159, 159, 169, 169, 178, 178, 181, 181, 192, 192, 211, 211, 214, 214, 240, 240, 272, 272, 300, 300]}}, "density_of_states": {"bin_width_cm-1": 20, "percent_of_modes": [0, 1, 4, 12, 13, 12, 13, 12, 7, 8, 6, 2, 6, 3, 2, 0]}, "mean_frequency_cm-1": 142, "mean_frequency_by_element_cm-1": {"Sr": 109, "Sc": 197, "Ga": 174, "Se": 137}, "debye_temperature_of_the_mean_frequency_K": 272, "widest_gap_cm-1": 0, "zero_point_energy_meV_per_atom": 26.3, "vibrational_free_energy_meV_per_atom": {"50 K": 26, "100 K": 21, "200 K": -2, "298 K": -36, "600 K": -183, "1000 K": -438}, "vibrational_entropy_J_per_K_mol_atoms": {"50 K": 4.7, "100 K": 14.1, "200 K": 28.3, "298 K": 37.6, "600 K": 54.7, "1000 K": 67.3}, "isochoric_heat_capacity_J_per_K_mol_atoms": {"50 K": 9.2, "100 K": 17.7, "200 K": 22.6, "298 K": 23.8, "600 K": 24.7, "1000 K": 24.8}, "isochoric_specific_heat_at_298_K_J_per_g_K": 0.313, "mean_on_site_force_constant_N_per_m": {"Sr": 70, "Sc": 114, "Ga": 153, "Se": 101}, "rms_displacement_along_one_axis_at_298_K_Å": {"Sr": 0.108, "Sc": 0.096, "Ga": 0.1, "Se": 0.097}, "rms_displacement_along_one_axis_at_0_K_Å": {"Sr": 0.045, "Sc": 0.048, "Ga": 0.044, "Se": 0.043}, "rms_displacement_by_axis_at_298_K_Å": {"Sr": {"a": 0.09, "b": 0.118, "c": 0.114}, "Sc": {"a": 0.09, "b": 0.099, "c": 0.098}, "Ga": {"a": 0.093, "b": 0.105, "c": 0.101}, "Se": {"a": 0.093, "b": 0.101, "c": 0.098}}}, "structure": {"cell": {"a": 4.007, "b": 18.112, "c": 12.685}, "sites": [["Sr", "4a", 0, 0.119, 0], ["Sr", "4a", 0, 0.1292, 0.3636], ["Sc", "4a", 0, 0.2091, 0.6585], ["Ga", "4a", 0, 0.4404, 0.2501], ["Se", "4a", 0, 0.0491, 0.6397], ["Se", "4a", 0, 0.2924, 0.0183], ["Se", "4a", 0, 0.3112, 0.3098], ["Se", "4a", 0, 0.3522, 0.679], ["Se", "4a", 0, 0.4982, 0.9126]], "relaxed_in": "r²SCAN+rVV10", "starting_structure": "a calculated one from the Alexandria database"}, "ground_state": {"method": "r²SCAN+rVV10", "program": "dft", "energy_above_hull_meV_per_atom": 8, "magnetic_order": "none"}, "notes_on_the_results": {"notes": ["For the interpolation, each force constant, apart from the dipoles' part, which is summed by Ewald's method, is shared among its pair's periodic images, with weights that fall as the seventh power of their distance, and the shares are then adjusted to meet Born and Huang's conditions of rotational invariance and zero stress. That leaves the modes at the superlattice's own wavevectors as they were calculated.", "The zone's boundary is listed only where a wave doubles the cell. The softest mode there has 56% of its kinetic energy on Se and 27% on Sr, and moves the atoms mostly along b.", "The spectrum has no gap wider than 6 cm⁻¹.", "The dispersion's lines are in the reciprocal axes of the conventional cell, and run from Γ up to the wave that doubles the primitive cell. A point with * is interpolated, which is least sure for the lowest branches, and can make a real mode imaginary, or an imaginary one real. At ζ = 0 the longitudinal modes have their shift for that direction. On a superlattice under 10 Å across, a low mode with * can be off by half or more, as one was in our test of HfVGe."]}, "run_times": {"this_property": ["r²SCAN+rVV10 single point, 145 runs: from 18 s (18 atoms, 64 k-points) to 2.4 min (36 atoms, 32 k-points) on 16 vCPUs, summing to 2.3 h.", "r²SCAN DFPT permittivity and Born charges with their ground state (18 atoms, 40 k-points, further k-points of its own for the field's response): 77 s on 16 vCPUs (AMD EPYC).", "phonopy, phonon spectrum and thermal properties from given force constants (18 atoms): 4 s on 4 vCPUs (AMD EPYC).", "phonopy, phonon spectrum and thermal properties from given force constants (18 atoms): 27 s on 1 vCPU (Intel Xeon).", "phonopy, phonon density of states from given force constants (18 atoms): 7 s on 1 vCPU (Intel Xeon).", "phonopy, phonon dispersion from given force constants (18 atoms): 1 s on 1 vCPU (Intel Xeon).", "Together these used 37 vCPU-hours."]}}